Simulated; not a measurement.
{"formula": "AgGa3As2Se2", "space_group": "P-4m2", "property": "point defect", "of": {"defect": "C on As's site"}, "method": {"name": "r²SCAN supercell at one k-point, searched from several starting structures in PBEsol, corrected for its size, and set against HSE06's band edges", "program": "VASP 6.6.1, with our DFT code for the band edges and the permittivity, and pydefect 0.10.1 for the correction", "known_error": "Twenty-four acceptors' levels were 0.26 eV from measured ones on average, and mostly too deep; formation energies were 0.5 eV off for Schottky and Frenkel pairs, nearly all in halides, and a like calculation of neutral oxygen vacancies was 0.8 eV off."}, "notes": ["Only the nearest neighbours are listed, so longer bonds may be left out.", "The remaining notes are on the crystal's structure and ground state.", "r²SCAN puts Cu's and Ag's filled d levels too high, so such a compound's gap is typically 0.6 to 1.1 eV too narrow, and can close."], "caution": "Some of these results are doubtful; see the notes after them.", "structure": {"cell": {"a": 3.992, "c": 11.979}, "sites": [["Ag", "1a", 0, 0, 0], ["Ga", "1d", 0, 0, 0.5], ["Ga", "2f", 0.5, 0.5, 0.2637], ["As", "2g", 0, 0.5, 0.3815], ["Se", "2g", 0, 0.5, 0.855]], "relaxed_in": "r²SCAN", "starting_structure": "a calculated one, made by putting other elements into a structure from the Materials Project or the Crystallography Open Database and relaxing it with the learned potential PET-OMat"}, "values": {"host_band_gap_eV": 0.94, "stable_charges": [0, -1], "transition_levels": [{"charges": "0/-1", "above_valence_band_eV": 0.05, "below_conduction_band_eV": 0.89, "kind": "shallow acceptor"}], "formation_energy_with_fermi_level_at_valence_band_top_eV": {"0": 2.45, "-1": 2.5}, "formation_energy_with_fermi_level_in_mid_gap_eV": 2.03, "growth_for_these_energies": {"favours_the_defect": "most", "chemical_potentials_from_elements_at_0_K_eV": {"C": 0.0, "As": -0.3}, "in_equilibrium_with": ["the phases into which the crystal would decompose, in its place", "elemental Ag", "elemental C", "solid GaAs from the Materials Project", "solid GaSe from the Materials Project"]}}, "ground_state": {"method": "r²SCAN", "program": "our DFT code", "energy_above_hull_meV_per_atom": 16, "magnetic_order": "none"}, "notes_on_the_results": {"notes": ["Charges from +1 to −1 were calculated, in a supercell of 64 atoms whose images lie 11.3 Å apart. There, at one mean-value k-point, away from Γ, VASP relaxed six defect structures with PBEsol, and then, with r²SCAN, the best at each charge that the defect held. A relaxation stops, often at its first step in the second functional, once it is predicted to gain under 4 meV more in the first or 8 meV in the second, and that gain is counted. One that runs out of steps may have up to 50 meV left. The size correction (after Kumagai and Oba) uses a static permittivity of 10.4 to 11.9 by axis, from our DFT code's perturbation theory with r²SCAN. That functional gives this crystal a direct gap of only 0.45 eV, so the permittivity is a rough one, from a coarse k-mesh that avoids the points of high symmetry.", "Aligned by the mean electrostatic potential, HSE06's valence-band top lies 0.28 eV below r²SCAN's, and its conduction-band bottom 0.24 eV above r²SCAN's, whose gap is 0.43 eV with the supercell's settings. Unless it is said below, a deep level stays put while those edges move, so its depth changes by that edge's shift.", "The level (0/−1) is shallow: no deeper state of its hole was found by a search that began in PBEsol, and a hydrogen-like model with a calculated band mass of 0.5 free-electron masses binds it by roughly 0.053 eV.", "At a charge of −1, it has 4 Ga at 2.03 Å, where As had 4 Ga at 2.45 Å.", "These energies put the crystal 16 meV per atom above its competing phases of other formulas, which is within the functional's error, so it is taken as level with them, which narrows the chemical potentials' range or fixes them."]}, "run_times": {"this_property": ["Our DFT code, r²SCAN single point (8 atoms, 50 k-points): 8 s on 4 vCPUs (AMD EPYC).", "Our DFT code, HSE06 single point with band energies (8 atoms, 147 k-points, bands at 1 k-point): 65 s on 16 vCPUs (AMD EPYC).", "Our DFT code, HSE06 single point (8 atoms, 147 k-points): 44 s on 16 vCPUs (AMD EPYC).", "Our DFT code, r²SCAN single point with band energies (8 atoms, 150 k-points, bands at 4 k-points): 10 s on 4 vCPUs (AMD EPYC).", "Our DFT code, r²SCAN DFPT permittivity and Born charges with their ground state (8 atoms, 50 k-points): 4.7 min on 4 vCPUs (AMD EPYC).", "Our DFT code, r²SCAN DFPT Γ-point phonons with their ground state (8 atoms, 50 k-points): 18 min on 4 vCPUs (AMD EPYC).", "pydefect, finite-size charge corrections, 5 runs: 2 to 3 s each on 4 vCPUs, summing to 11 s.", "Its runs, timed or not, include those on the perfect crystal, and any on an element, but not those behind its hull of competing phases."]}}